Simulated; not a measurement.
{"title": "Selective deposition: binding and first reactions of HfI₄ [hafnium tetraiodide] on bare Ru(0001)", "notation": "A star marks what is bound to the surface.", "series": [{"series": "Selective deposition: HfI₄ [hafnium tetraiodide] on each surface", "what_changes": "the surface"}, {"series": "Selective deposition: each precursor on bare Ru(0001)", "what_changes": "the precursor"}], "method": {"slab": "The slab was cut from the bulk crystal, with 4 atomic layers. The lowest 2 are held at the bulk's places. For this record DFT relaxed all but the 32 held atoms of the slab's 64 (Ru₆₄), in a periodic cell of 10.79 by 10.79 Å at 120° (1.01 nm²) that is 25 Å high.", "dft": "Plane-wave PAW DFT, with a cutoff of 510 eV (around which the plane waves fade out), a 3×3 mesh of k-points shifted from Γ by 0.5 and 0.5 of a step, Gaussian smearing of 0.2 eV and a dipole correction. Each gas is one molecule in a box, at the same cutoff. Structures were converged on r²SCAN+rVV10's own forces, to 0.03 eV/Å unless a doubt says otherwise, by our optimiser, in which a learned potential only chooses the next point. Each energy is then a single point with a search for lower electronic states, magnetic ones included. The values in optB88-vdW, rev-vdW-DF2 and RPBE are such single points on r²SCAN+rVV10's structures, and not those methods' own minima or saddles. RPBE has no dispersion term, so can put a state that dispersion binds, as it does a large adsorbed molecule, far too high.", "search_for_poses": "Poses of the whole molecule were proposed by the learned potential PET-MAD-S 1.6.0 and another learned potential, from 208 starts and by brief heating. DFT relaxed 6 of the lowest. The bound state is the lowest that stayed whole, of those and of the reactions' own starts, and a lower one may exist.", "search_for_reactions": "The sorts of reaction were chosen by rule, from the molecule's groups and the face's sites. Each was searched with the potential PET-MAD (PET-MAD-S 1.6, learned from r²SCAN without spin), with D3(BJ) added, from many docked starts at a few sites of each kind and from the lowest poses, by climbing from half-made bonds and by driving them. DFT followed the likeliest paths of the likeliest sorts, going by their tops and by how firmly their products are held. A product is its own path's, and a lower one may lie at another site. A saddle has a negative curvature in DFT, and was followed down on both sides. No barrier was searched for between the gas, the bound state and a path's own start. A lower path, or another reaction altogether, may exist.", "warnings": "The optimiser's points go through the program's interface for dynamics, which can warn of a trajectory's energy whenever the search jumps to an unrelated structure. A real change of electronic state at a given structure shows against its single point, and is then listed as a doubt.", "states": "All of these are r²SCAN+rVV10's, unless a key names another method. An atom's number is its place in the cell, and a bonded neighbour is any atom within about 1.3 times the sum of the covalent radii, which at a saddle can be a mere contact. Energies count from the surface before the step, with any arriving gas far away. An imaginary wavenumber is from DFT's curvature along a direction that the optimiser's model gave, so its size is a lower limit. Where a molecule has no bound empty level, its LUMO is a state of its box. A d band's centre is taken from 10 eV below the Fermi level to 5 eV above. The dipole is the whole cell's, and is positive where its positive end is on top. Lists of vibrations hold the other atoms still, and so can give a smaller imaginary one. Positions are those of the molecule and the atoms that hold it, with the vacuum along +z."}, "known_errors": ["This method's transition states missed our check against measurements: r²SCAN+rVV10 put 18 of 19, mostly of small molecules on silicon and metals, lower against the gas than experiments do, and was off by 0.38 eV on average (76% of their mean size, or 3.7 decades in a rate at 250 °C), and rev-vdW-DF2 by 0.30 eV (59%). A second check judged r²SCAN+rVV10's mean errors by pass marks that we fixed beforehand. Its measurements are mostly of small molecules, and its desorptions mostly of weakly bound ones, near 200 K. The 55 free-energy barriers to desorption from metals were 22% off, mostly too high, which passes, but is no better than guessing one value for all (rev-vdW-DF2 was 30% off, mostly too low, and misses). Without Au and Ag r²SCAN+rVV10's error is 32%, which would miss. The 31 on bare oxides and graphite were 18% off, which passes (rev-vdW-DF2 was 29% off, and misses). The 20 prefactors of desorption were 1.5 decades off, mostly too high, which only just passes, but is no better than guessing one value for all. The 16 free-energy barriers to a first reaction on metals were 26% off, mostly too low, which misses (rev-vdW-DF2 was 26% off, mostly too low, and misses). The 14 free-energy barriers to a layer's decomposition on metals were 51% off, mostly too high, which misses, and is no better than guessing one value for all (rev-vdW-DF2 was 50% off, and misses). The worst was four times too high, in a perfect layer that left its fragments no free site, and 3 more layers gave no value. The 10 chances that a precursor reacts at a collision were 4.2 decades off, too high in 8, which misses, and is no better than guessing one value for all (rev-vdW-DF2 was 4.0 decades off, too high in 8, and misses). About half of those references are our estimates from the dose that saturates a face, whereas the calculation is for its best site. The 12 chances that H₂ or CH₄ reacts at a collision with a metal were 1.6 decades off, too high in 12, which passes (rev-vdW-DF2 was 1.0 decades off, too high in 10, and passes). The 43 full layers' densities were 27% off, which misses. On metals the outcome was right for 42 of 43 molecules that react on heating, and 18 of 27 that leave whole, which misses. Another 5 of its slowest cases hadn't ended. No rate was checked for a precursor of Mo, Ru or Hf, on a native oxide, or for any precursor on a layer.", "In r²SCAN+rVV10, 39 bound states moved by 0.02 eV on average (1% of the binding), and by 0.2 eV at most. The tops of 34 fastest reactions moved by 0.11 eV (11% of the barrier): four were lower by 0.1 to 0.5 eV, and three were higher, the worst by 0.8 and 1.2 eV. Once a slower reaction's top fell by 0.5 eV, which made it the fastest. Both searches share their potentials and their rules for sites, so they can miss the same path.", "Outside the rates, energies are electronic ones, extrapolated to no smearing, with no zero-point, thermal or entropy terms and no spin–orbit coupling. They hold for this slab and coverage, and the slab's size wasn't varied for this case.", "The face is one ideal slab, without steps, defects or impurities other than any that its description names, and it carries one such molecule in each cell.", "These are calculated steps on ideal slabs, and no forecast of whether or where a film grows, even where the methods agree. A rule that we built on such steps called 22 of 50 published cases of selective deposition rightly (44%), where always saying “no selectivity” gets 25."], "binding": {"value": {"quantity": "adsorption energy, which is negative where it binds. With its sign turned it's the barrier to desorption, if none lies in the way of adsorption", "eV": {"r²SCAN+rVV10": -5.67, "optB88-vdW": -4.68, "rev-vdW-DF2": -5.01, "RPBE": -2.22}, "agreement": "The slab's 3 methods with dispersion agree on the sign, and span 0.99 eV, or 17% of r²SCAN+rVV10's value. RPBE, without dispersion, has the same sign as r²SCAN+rVV10."}, "relaxed_poses_above_the_lowest_in_r²SCAN+rVV10_eV": "0.00, 0.01, 0.04, 0.05, 0.06, 0.11 (it reacted). These are the relaxations' own energies, before any search for a lower magnetic state.", "held_by": "4 bonds between its Hf and the face's Ru and 10 bonds between its I and the face's Ru", "shortest_distances_Å": {"its Hf to the face's Ru": 2.44, "its I to the face's Ru": 2.74}, "its_most_stretched_bond": "Hf–I, by 19%", "states": {"the surface alone": {"bonded_neighbours_Å": {"Ru51": "9 Ru at 2.57 to 2.70", "Ru62": "9 Ru at 2.57 to 2.70"}, "bader_charges_e": {"Ru51": -0.06, "Ru62": -0.06}, "work_function_eV": 5.15, "d_band_centres_from_the_fermi_level_eV": {"Ru51": -1.65, "Ru62": -1.65}, "dipole_e_Å": 0.02}, "the free molecule": {"bonded_neighbours_Å": {"Hf65": "I68 2.66, I67 2.66, I69 2.66, I66 2.66"}, "bader_charges_e": {"Hf65": 2.0}, "homo_lumo_gap_eV": {"r²SCAN+rVV10": 3.94}}, "the bound molecule": {"bonded_neighbours_Å": {"Ru51": "Hf65 2.44, 9 Ru at 2.56 to 2.81", "Ru62": "9 Ru at 2.58 to 2.81, Hf65 2.61, I68 2.75", "Hf65": "Ru51 2.44, Ru62 2.61, Ru50 2.76, Ru63 3.44, I69 3.06, I66 3.07, I67 3.08, I68 3.16"}, "bader_charges_e": {"Ru51": -0.21, "Ru62": -0.19, "Hf65": 1.54, "sum over the atoms from the gas": 0.06}, "work_function_eV": 3.86, "dipole_e_Å": 0.7}}, "vibrations": {"method": "r²SCAN+rVV10, harmonic, with imaginary wavenumbers written as negative", "moving_atoms": "HfI4", "zero_point_energy_less_the_reactants_eV": 0.01, "wavenumbers_per_cm": [147, 120, 115, 110, 105, 84, 77, 71, 63, 61, 53, 50, 49, 44, 30]}, "positions_Å": "Ru49 1.36 0.80 12.32; Ru50 0.04 3.11 12.38; Ru51 -1.34 5.52 12.26; Ru52 -2.69 7.79 12.32; Ru55 1.37 5.45 12.33; Ru56 -0.01 7.77 12.33; Ru57 -4.05 0.76 12.31; Ru58 -5.44 3.12 12.32; Ru61 -1.34 0.75 12.33; Ru62 -2.76 3.09 12.34; Ru63 -4.06 5.47 12.32; Hf65 -1.55 4.26 14.34; I66 -0.02 1.61 14.70; I67 -3.52 6.59 14.77; I68 -4.07 2.37 14.65; I69 0.55 6.45 14.76"}, "reactions": [{"sort": "scission of its Hf–I bond", "equation": "HfI₄ → HfI₃* + I*", "reacting_bonds": {"where_the_path's_search_began": "with only the ligand brought to a Ru atom bonded to nine Ru", "bonds_to_break": ["Hf65–I66"], "pairs_that_the_search_drew_together": ["I66–Ru63"]}, "outcome": "One saddle was found on the path. The product has a lower form, which a learned potential found and DFT relaxed, and the way to it wasn't calculated. The reaction energy is that form's.", "doubts": ["Some of these results are doubtful; see the notes after them."], "values": [{"quantity": "barrier, from the bound molecule to the highest saddle", "eV": {"r²SCAN+rVV10": 0.09, "optB88-vdW": 0.04, "rev-vdW-DF2": 0.08, "RPBE": -0.01}, "agreement": "The slab's 3 methods with dispersion span 0.05 eV, about a value near zero."}, {"quantity": "energy of the highest saddle, from the reactants apart", "eV": {"r²SCAN+rVV10": -5.58, "optB88-vdW": -4.64, "rev-vdW-DF2": -4.93, "RPBE": -2.23}, "agreement": "The slab's 3 methods with dispersion agree on the sign, and span 0.94 eV, or 17% of r²SCAN+rVV10's value. RPBE, without dispersion, has the same sign as r²SCAN+rVV10."}, {"quantity": "reaction energy with all the products on the surface, from the reactants apart", "eV": {"r²SCAN+rVV10": -5.75, "optB88-vdW": -4.72, "rev-vdW-DF2": -5.07, "RPBE": -2.26}, "agreement": "The slab's 3 methods with dispersion agree on the sign, and span 1.03 eV, or 18% of r²SCAN+rVV10's value. RPBE, without dispersion, has the same sign as r²SCAN+rVV10."}], "notes": ["In the potential, 1 of the 23 paths that were found reached the product with no saddle."], "states": [{"state": "the path's start", "is": "a minimum", "energy_eV": -5.61, "lengths_Å": {"Hf65–I66": 3.04, "I66–Ru63": 2.77}, "bonded_neighbours_Å": {"Ru63": "9 Ru at 2.58 to 2.73, I66 2.77", "Hf65": "Ru52 2.43, Ru64 2.73, Ru49 2.74, I69 2.89, I66 3.04, I68 3.13, I67 3.27", "I66": "Ru63 2.77, Ru51 2.82, Hf65 3.04"}, "bader_charges_e": {"Ru63": 0.0, "Hf65": 1.59, "I66": -0.39, "sum over the atoms from the gas": 0.08}, "work_function_eV": 4.06, "dipole_e_Å": 0.59, "other_bonds_since_the_reactants": "Ru49–Hf65, Ru49–I68, Ru50–I68, Ru51–I66, Ru52–Hf65, Ru53–I69, Ru59–I67, Ru60–I67 and 3 more formed, and Hf65–I67 parted"}, {"state": "the saddle", "is": "a saddle", "energy_eV": -5.58, "lengths_Å": {"Hf65–I66": 3.47, "I66–Ru63": 2.72}, "imaginary_wavenumber_per_cm": 42, "bonded_neighbours_Å": {"Ru63": "9 Ru at 2.57 to 2.72, I66 2.72", "Hf65": "Ru52 2.41, Ru49 2.67, Ru64 2.73, I69 2.89, I68 3.14, I67 3.26, I66 3.47", "I66": "Ru63 2.72, Ru51 2.76, Ru62 3.05, Hf65 3.47"}, "bader_charges_e": {"Ru63": 0.01, "Hf65": 1.55, "I66": -0.34, "sum over the atoms from the gas": 0.08}, "work_function_eV": 4.05, "dipole_e_Å": 0.59, "other_bonds_since_the_reactants": "Ru49–Hf65, Ru49–I68, Ru50–I68, Ru51–I66, Ru52–Hf65, Ru53–I69, Ru59–I67, Ru60–I67 and 4 more formed, and Hf65–I67 parted"}, {"state": "the path's end", "is": "a minimum", "energy_eV": -5.61, "lengths_Å": {"Hf65–I66": 3.96, "I66–Ru63": 2.72}, "bonded_neighbours_Å": {"Ru63": "9 Ru at 2.57 to 2.71, I66 2.72", "Hf65": "Ru52 2.42, Ru49 2.57, Ru64 2.77, Ru53 3.40, I69 2.88, I68 3.07, I67 3.35", "I66": "Ru63 2.72, Ru51 2.77, Ru62 2.77"}, "bader_charges_e": {"Ru63": 0.01, "Hf65": 1.53, "I66": -0.28, "sum over the atoms from the gas": 0.1}, "work_function_eV": 4.03, "dipole_e_Å": 0.61, "other_bonds_since_the_reactants": "Ru49–Hf65, Ru49–I68, Ru50–I68, Ru51–I66, Ru52–Hf65, Ru53–Hf65, Ru53–I69, Ru59–I67 and 5 more formed, and Hf65–I67 parted"}, {"state": "the settled product", "bonded_neighbours_Å": {"Ru63": "9 Ru at 2.59 to 2.74, I66 2.75", "Hf65": "Ru49 2.48, Ru64 2.54, Ru52 2.68, I69 2.95, I68 2.97, I67 3.13", "I66": "Ru58 2.72, Ru62 2.74, Ru63 2.75"}, "bader_charges_e": {"Ru63": 0.01, "Hf65": 1.49, "I66": -0.25}, "work_function_eV": 3.8, "dipole_e_Å": 0.73}], "vibrations_at_its_top": {"method": "r²SCAN+rVV10, harmonic, with imaginary wavenumbers written as negative", "moving_atoms": "HfI4", "zero_point_energy_less_the_reactants_eV": 0.0, "wavenumbers_per_cm": [148, 132, 119, 116, 114, 79, 70, 68, 65, 58, 54, 47, 38, 23, -39]}, "positions_Å": {"the saddle": "Ru49 6.74 10.16 12.39; Ru50 5.41 12.47 12.31; Ru51 9.45 5.47 12.31; Ru52 8.15 7.76 12.25; Ru53 9.45 10.11 12.38; Ru59 4.03 5.42 12.32; Ru60 2.67 7.80 12.32; Ru61 4.02 10.14 12.32; Ru62 8.05 3.11 12.30; Ru63 6.75 5.45 12.31; Ru64 5.36 7.76 12.33; Hf65 7.11 8.36 14.33; I66 8.06 5.04 14.66; I67 4.17 6.98 14.64; I68 5.35 10.95 14.65; I69 9.49 9.77 15.19", "the settled product": "Ru49 6.75 10.21 12.29; Ru50 5.42 12.46 12.34; Ru52 8.15 7.74 12.38; Ru53 9.44 10.14 12.33; Ru56 10.78 7.77 12.32; Ru58 5.37 3.11 12.31; Ru59 4.01 5.44 12.30; Ru60 2.67 7.79 12.32; Ru61 4.04 10.14 12.33; Ru62 8.07 3.12 12.30; Ru63 6.75 5.43 12.33; Ru64 5.33 7.74 12.35; Hf65 6.59 8.77 14.30; I66 6.71 3.84 14.57; I67 4.00 7.05 14.67; I68 4.89 11.16 14.81; I69 9.50 8.62 14.73"}, "notes_on_the_results": {"doubts": ["By the path's start, Ru49–Hf65, Ru52–Hf65, Ru59–I67, Ru60–I67, Ru64–Hf65 and Ru64–I67 formed, and Hf65–I67 parted too. The energies include that.", "By the path's end, Ru53–Hf65 formed too. The energies include that."]}}], "rates": {"about": "Rates are by transition-state theory, from each named method's energies on r²SCAN+rVV10's structures, with a value for each temperature. The spread is the range of the methods' logarithms. rev-vdW-DF2 and optB88-vdW are close kin, so their agreement shows little. Gases are ideal, with their translation, rigid rotation, symmetry number and spin. Calculated vibrations are r²SCAN+rVV10's harmonic ones, of the whole molecule and of the surface's light atoms that it engages. A small imaginary one counts as real, and any under 50 cm⁻¹ is raised to that. Every site is taken to cover 0.2 nm², to match the calculated one, to ignore its neighbours and to trap each molecule that strikes it while it's empty. Desorption follows from that by detailed balance. “At once” marks a constant over kT/h, about 10¹³ s⁻¹, where this theory fails and no spread is given. A reaction's rate is how fast an unreacted site is converted for good, if that were its only reaction. A product can fall back until its by-product leaves, or until a further step uses it up, which is assumed to take a second. Only the time that a site spends unreacted is counted, so a rate can exceed that step's. The rate includes the wait for a molecule, so it can't exceed the collisions, and methods that all reach that limit may still differ on the barrier. Tunnelling, other conformers and a weakly bound molecule's free gliding are left out, so the spread isn't the whole error. These are single steps on an ideal face, and not rates of growth.", "celsius": [150, 250, 350, 450], "gas_pressure_Pa": 10, "log10_collisions_with_a_site_per_second": [4.0, 3.9, 3.9, 3.9], "the_whole_molecule": {"vibrations": "calculated", "entropy_of_adsorption_J_per_mol_K_at_250_C_and_1_bar": -188, "desorption": {"log10_prefactor_per_second_at_250_C": 17.5, "arrhenius_activation_energy_eV_at_250_C": {"r²SCAN+rVV10": 5.56, "rev-vdW-DF2": 4.9, "optB88-vdW": 4.57}, "log10_rate_constant_per_second": {"r²SCAN+rVV10": [-48.7, -36.0, -27.4, -21.2], "rev-vdW-DF2": [-40.9, -29.7, -22.1, -16.7], "optB88-vdW": [-36.9, -26.5, -19.4, -14.3], "spread": [11.8, 9.5, 8.0, 6.9]}}, "log10_share_of_sites_taken_if_it_did_not_react": {"r²SCAN+rVV10": [0.0, 0.0, 0.0, 0.0], "rev-vdW-DF2": [0.0, 0.0, 0.0, 0.0], "optB88-vdW": [0.0, 0.0, 0.0, 0.0], "spread": [0.0, 0.0, 0.0, 0.0]}}, "reactions": [{"equation": "HfI₄ → HfI₃* + I*", "note": "By r²SCAN+rVV10 at 150 °C its product mostly falls back, so its rate rests on the assumed further step, and would be higher if that is quicker, as when its parts move apart on the metal or one of them desorbs.", "vibrations": "calculated", "over_its_transition_state_from_the_bound_molecule": {"log10_prefactor_per_second_at_250_C": 12.1, "arrhenius_activation_energy_eV_at_250_C": {"r²SCAN+rVV10": 0.09, "rev-vdW-DF2": 0.08, "optB88-vdW": 0.04}, "log10_rate_constant_per_second": {"r²SCAN+rVV10": [11.1, 11.3, 11.4, 11.5], "rev-vdW-DF2": [11.2, 11.4, 11.5, 11.6], "optB88-vdW": [11.7, 11.8, 11.8, 11.9], "spread": [0.6, 0.5, 0.4, 0.4]}}, "log10_reverse_rate_constant_per_second": {"r²SCAN+rVV10": [10.5, 10.9, 11.1, 11.3], "rev-vdW-DF2": [10.9, 11.2, 11.4, 11.5], "optB88-vdW": [11.5, 11.7, 11.8, 11.9], "spread": [1.0, 0.8, 0.7, 0.6]}, "log10_rate_of_first_reaching_its_product_per_site_per_second": {"r²SCAN+rVV10": [4.0, 3.9, 3.9, 3.9], "rev-vdW-DF2": [4.0, 3.9, 3.9, 3.9], "optB88-vdW": [4.0, 3.9, 3.9, 3.9], "spread": [0.0, 0.0, 0.0, 0.0]}, "log10_rate_per_site_per_second": {"r²SCAN+rVV10": [0.6, 0.4, 0.3, 0.2], "rev-vdW-DF2": [0.4, 0.2, 0.1, 0.1], "optB88-vdW": [0.1, 0.1, 0.0, -0.1], "spread": [0.5, 0.3, 0.3, 0.3]}}]}, "run_times": ["placing of the adsorbate's starts, by geometry alone: 3 s on 4 vCPUs (Intel Xeon).", "relaxations with a learned potential, and not DFT, 2 runs (69 atoms): 1 to 25 s each on one shared H100.", "anneals by molecular dynamics, and relaxations with a learned potential, and not DFT, 2 runs (69 atoms): 21 to 33 s each on one shared H100.", "search for poses with the learned potential PET-MAD-S 1.6.0 and D3 (69 atoms): 520 s on 16 vCPUs (Intel Xeon).", "r²SCAN+rVV10 relaxation, with the learned potential PET-MAD choosing the steps, 8 runs (64 to 69 atoms): 82 to 457 s each on 16 vCPUs (AMD EPYC).", "r²SCAN+rVV10 single point, with a search for lower electronic states, 6 runs (64 to 69 atoms): 472 to 896 s each on 16 vCPUs (AMD EPYC).", "r²SCAN+rVV10 relaxation of a molecule in the DFT code, with the learned potential PET-MAD choosing the steps (5 atoms): 16 s on 8 vCPUs (AMD EPYC).", "r²SCAN+rVV10 single point of a molecule in the DFT code, with a search for lower electronic states (5 atoms): 25 s on 8 vCPUs (AMD EPYC).", "search for the step's paths with the learned potential PET-MAD and D3(BJ) (69 atoms): 621 s on 16 vCPUs (Intel Xeon).", "r²SCAN+rVV10 search for saddles and their ends in the DFT code, with the learned potential PET-MAD choosing the steps (69 atoms): 1,609 s on 16 vCPUs (AMD EPYC).", "rev-vdW-DF2 single point, with a search for lower electronic states, 3 runs (64 to 69 atoms): 245 to 441 s each on 16 vCPUs (AMD EPYC).", "optB88-vdW single point, with a search for lower electronic states, 3 runs (64 to 69 atoms): 218 to 438 s each on 16 vCPUs (AMD EPYC).", "RPBE single point, with a search for lower electronic states, 3 runs (64 to 69 atoms): 271 to 409 s each on 16 vCPUs (AMD EPYC, Intel Xeon).", "rev-vdW-DF2 single point of a molecule in the DFT code, with a search for lower electronic states (5 atoms): 19 s on 8 vCPUs (AMD EPYC).", "optB88-vdW single point of a molecule in the DFT code, with a search for lower electronic states (5 atoms): 19 s on 8 vCPUs (AMD EPYC).", "RPBE single point of a molecule in the DFT code, with a search for lower electronic states (5 atoms): 11 s on 8 vCPUs (AMD EPYC).", "rev-vdW-DF2 single points on 3 structures in the DFT code, with a search for lower electronic states (69 atoms): 1,171 s on 16 vCPUs (AMD EPYC).", "optB88-vdW single points on 3 structures in the DFT code, with a search for lower electronic states (69 atoms): 1,063 s on 16 vCPUs (AMD EPYC).", "RPBE single points on 3 structures in the DFT code, with a search for lower electronic states (69 atoms): 975 s on 16 vCPUs (AMD EPYC).", "r²SCAN+rVV10 force constants by finite differences in the DFT code, 3 runs (69 atoms): 1,172 to 1,522 s each on 16 vCPUs (AMD EPYC).", "r²SCAN+rVV10 force constants by finite differences in the DFT code (5 atoms): 155 s on 8 vCPUs (AMD EPYC)."]}